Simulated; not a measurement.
{"formula": "NaClO3", "space_group": "P2_13", "property": "Seebeck coefficient against doping and temperature", "of": {"carriers": "holes"}, "method": {"name": "Boltzmann equation at a constant relaxation time, on r²SCAN's bands with spin–orbit coupling", "program": "The DFT code and BoltzTraP2 26.3.1", "known_error": "In our only tests with gaps over 1 eV in r²SCAN, on three oxides and TiCoSb, whose gaps reach 2.2 eV, it fell short of all 14 measured coefficients, typically by a third."}, "notes": ["BoltzTraP2 interpolated the bands from 23 k-points that symmetry leaves distinct, and misses further points near the edges by about 3 meV.", "Each mass is that of one parabolic band with as many holes and the same conductivity or Seebeck coefficient.", "While one sign of carrier conducts, the coefficient depends on how the relaxation time changes with energy, and not on its length. The second set of values has scattering in proportion to the density of states, which in doped crystals missed measurements by more, nearly always falling short, and sometimes had the wrong sign.", "Doping only moves the Fermi level in the static crystal's bands, which is crude at 10²¹ per cm³. Phonon drag and polarons are left out, and whether the crystal can be so doped or so heated isn't calculated.", "The remaining notes are on the crystal's structure and ground state.", "The gap in r²SCAN is typically 20 to 30% too narrow, by our tests."], "caution": "Some of these results are doubtful; see the notes after them.", "values": {"net_doping_per_cm3": [1e+18, 1e+19, 1e+20, 1e+21], "seebeck_coefficient_microvolt_per_K": {"300 K": [815, 616, 418, 217], "600 K": [838, 640, 441, 239], "900 K": [853, 654, 456, 255]}, "seebeck_coefficient_with_scattering_by_density_of_states_microvolt_per_K": {"300 K": [822, 624, 426, 230], "600 K": [892, 693, 495, 298], "900 K": [912, 713, 515, 316]}, "conductivity_over_relaxation_time_1e18_per_ohm_m_s": {"300 K": [0.0029, 0.029, 0.29, 2.8], "600 K": [0.0019, 0.019, 0.19, 1.9], "900 K": [0.0015, 0.015, 0.15, 1.4]}, "fermi_level_below_the_valence_band_top_eV": {"300 K": [-0.2, -0.14, -0.08, -0.02], "600 K": [-0.44, -0.32, -0.2, -0.08], "900 K": [-0.68, -0.5, -0.33, -0.14]}, "conductivity_mass_in_electron_masses": {"300 K": [9.7, 9.7, 9.7, 10], "600 K": [14, 14, 15, 15], "900 K": [19, 19, 19, 20]}, "seebeck_mass_in_electron_masses": {"300 K": [12, 12, 12, 11], "600 K": [7.2, 7.2, 7.2, 6.7], "900 K": [5.4, 5.4, 5.4, 5.1]}, "highest_power_factor_over_relaxation_time_1e10_W_per_m_K2_s": {"300 K": 13, "600 K": 11, "900 K": 9.3}, "doping_at_that_power_factor_per_cm3": {"300 K": 1e+21, "600 K": 1e+21, "900 K": 1e+21}, "seebeck_coefficient_at_that_power_factor_microvolt_per_K": {"300 K": 217, "600 K": 239, "900 K": 255}, "gap_of_these_bands_eV": 6.22}, "structure": {"cell": {"a": 6.538}, "sites": [["Na", "4a", 0.0693, 0.0693, 0.0693], ["Cl", "4a", 0.4152, 0.4152, 0.4152], ["O", "12b", 0.0008, 0.1994, 0.4064]], "relaxed_in": "r²SCAN", "starting_structure": "a measured one from the Crystallography Open Database"}, "ground_state": {"method": "r²SCAN", "program": "dft", "energy_above_hull_meV_per_atom": 121, "magnetic_order": "none"}, "notes_on_the_results": {"notes": ["The holes are so heavy that they may hop rather than move in bands, which the calculation assumes.", "The bands have a gap of 6.22 eV, against a gap of 6.23 eV without spin–orbit coupling.", "Within 0.3 eV of their top, the valence bands have maxima at X (one valley, in one spin–orbit branch), at X (3 valleys, shared by 3 bands of one spin), at Γ (one valley, 0.11 eV lower) and at R (one valley, shared by 3 bands of one spin, 0.29 eV lower). Valleys with a barrier of under 15 meV between them count as one. Where the coupling parts the spins, a valley that is named for a point may lie beside it.", "The highest power factor is sought among the dopings of 10¹⁷ to 10²¹ per cm³ that give the coefficient the carriers' own sign, and leave the Fermi level within 0.5 eV of the gap. At 300, 600 and 900 K it is still rising at one of those limits."]}, "run_times": {"this_property": ["r²SCAN+SOC single point with band energies, 2 runs (20 atoms, 32 k-points): 18 s (bands at 15 k-points) and 28 s (bands at 32 k-points) on 16 vCPUs (Intel Xeon).", "BoltzTraP2, band interpolation and Boltzmann transport (20 atoms, 34 bands, 23 irreducible k-points): 7 s on 4 vCPUs (AMD EPYC).", "BoltzTraP2, band interpolation and search for valleys (20 atoms, 34 bands, 23 irreducible k-points): 3 s on 4 vCPUs (AMD EPYC).", "Together these used 13 vCPU-minutes."]}}